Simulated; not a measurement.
{"formula": "NH4Fe(HCO2)Cl2", "space_group": "C2/c", "property": "infrared spectrum", "method": {"name": "r²SCAN+U+rVV10 (U = 2.5 eV on Fe), from the harmonic vibrations at Γ and the Born charges, with those charges from Berry phases, and with the electronic permittivity in HSE06", "program": "dft", "known_error": "In our tests of r²SCAN on 200 measured infrared and Raman lines of 41 crystals, half of the frequencies were within 1.6% and nine in ten within 7%, soft ones worst, but no intensity was compared with a measurement; none of those tests was on a magnet."}, "notes": ["In our tests HSE06's electronic permittivity was 5% below the measured one in MnO, and 7 to 25% below PBEsol+U's in four oxides.", "By symmetry, the optical modes are 15Ag + 18Bg, seen in Raman spectra alone; and 17Au + 19Bu, seen in infrared spectra alone.", "Only a few kinds of bond are examined in naming a mode's motion, so it may also stretch others.", "The lines are at their harmonic, transverse frequencies, and a negative one is imaginary. Stability away from Γ wasn't calculated. Intensities are areas, averaged over directions and for a mole of the formula as it's written. A relative one has the largest as 100, and is null where symmetry forbids the line. Brackets give the direction of the field that is absorbed. Only the main shares of the kinetic energy are given.", "Harmonic stretches of bonds to H lie several per cent above the real ones.", "The remaining notes are on the crystal's structure and ground state.", "In our tests on oxides, the gap in r²SCAN with a U missed measured ones by 0.5 eV on average, and was about as often too wide as too narrow.", "r²SCAN+U+rVV10 can choose the wrong magnetic order, or give one to a crystal that really has none."], "caution": "Some of these results are doubtful; see the notes after them.", "structure": {"cell": {"a": 7.842, "b": 11.04, "c": 6.912, "beta": 108.2}, "sites": [["N", "4e", 0, 0.3291, 0.25], ["H", "4e", 0, 0.6693, 0.25], ["H", "8f", 0.0182, 0.2757, 0.3779], ["H", "8f", 0.1089, 0.3843, 0.2675], ["Fe", "4a", 0, 0, 0], ["C", "4e", 0, 0.7686, 0.25], ["O", "8f", 0.0071, 0.1799, 0.59], ["Cl", "8f", 0.2326, 0.0466, 0.3324]], "relaxed_in": "r²SCAN+U+rVV10 (U = 2.5 eV on Fe)", "starting_structure": "a measured one from the Crystallography Open Database"}, "values": {"infrared_active_lines": 36, "strongest_line_cm-1": 3182, "its_intensity_km_per_mol": 1627, "total_intensity_km_per_mol": 7468, "highest_polar_longitudinal_frequency_cm-1": 3404, "lines": [{"frequency_cm-1": -16, "symmetry": "Bg", "relative_intensity": null, "raman_active": true, "kinetic_energy": "Cl 50%, O 29%"}, {"frequency_cm-1": 88, "symmetry": "Bu (⊥ b)", "relative_intensity": 0, "raman_active": false, "kinetic_energy": "Cl 47%, O 17%, Fe 16%"}, {"frequency_cm-1": 96, "symmetry": "Au (∥ b)", "relative_intensity": 0, "raman_active": false, "kinetic_energy": "O 39%, Fe 37%, Cl 23%"}, {"frequency_cm-1": 102, "symmetry": "Bu (⊥ b)", "relative_intensity": 0, "raman_active": false, "kinetic_energy": "Fe 40%, Cl 22%"}, {"frequency_cm-1": 106, "symmetry": "Bg", "relative_intensity": null, "raman_active": true, "kinetic_energy": "N 28%, O 27%, C 18%"}, {"frequency_cm-1": 117, "symmetry": "Ag", "relative_intensity": null, "raman_active": true, "kinetic_energy": "Cl 96%"}, {"frequency_cm-1": 139, "symmetry": "Ag", "relative_intensity": null, "raman_active": true, "kinetic_energy": "O 75%, Cl 16%", "motion": "turns HCO₂ groups"}, {"frequency_cm-1": 141, "symmetry": "Bg", "relative_intensity": null, "raman_active": true, "kinetic_energy": "Cl 43%, O 25%"}, {"frequency_cm-1": 142, "symmetry": "Bu (⊥ b)", "relative_intensity": 4, "raman_active": false, "kinetic_energy": "N 48%, Cl 29%", "motion": "shifts NH₄ groups"}, {"frequency_cm-1": 144, "symmetry": "Au (∥ b)", "relative_intensity": 2, "raman_active": false, "kinetic_energy": "Fe 42%, O 34%"}, {"frequency_cm-1": 148, "symmetry": "Bu (⊥ b)", "relative_intensity": 0, "raman_active": false, "kinetic_energy": "N 35%, Fe 20%, O 20%"}, {"frequency_cm-1": 148, "symmetry": "Bg", "relative_intensity": null, "raman_active": true, "kinetic_energy": "N 56%, Cl 19%, H 17%", "motion": "shifts NH₄ groups"}, {"frequency_cm-1": 153, "symmetry": "Ag", "relative_intensity": null, "raman_active": true, "kinetic_energy": "Cl 83%"}, {"frequency_cm-1": 156, "symmetry": "Au (∥ b)", "relative_intensity": 1, "raman_active": false, "kinetic_energy": "Cl 64%, Fe 27%"}, {"frequency_cm-1": 169, "symmetry": "Au (∥ b)", "relative_intensity": 1, "raman_active": false, "kinetic_energy": "Fe 48%, Cl 32%"}, {"frequency_cm-1": 172, "symmetry": "Bu (⊥ b)", "relative_intensity": 0, "raman_active": false, "kinetic_energy": "Fe 29%, O 24%, C 18%"}, {"frequency_cm-1": 182, "symmetry": "Ag", "relative_intensity": null, "raman_active": true, "kinetic_energy": "N 51%, Cl 23%, H 16%", "motion": "shifts NH₄ groups"}, {"frequency_cm-1": 189, "symmetry": "Bg", "relative_intensity": null, "raman_active": true, "kinetic_energy": "Cl 62%, N 15%"}, {"frequency_cm-1": 193, "symmetry": "Au (∥ b)", "relative_intensity": 4, "raman_active": false, "kinetic_energy": "N 50%, H 19%, Fe 16%", "motion": "shifts NH₄ groups"}, {"frequency_cm-1": 195, "symmetry": "Bg", "relative_intensity": null, "raman_active": true, "kinetic_energy": "Cl 63%, O 24%"}, {"frequency_cm-1": 200, "symmetry": "Bu (⊥ b)", "relative_intensity": 18, "raman_active": false, "kinetic_energy": "Cl 44%, Fe 43%"}, {"frequency_cm-1": 201, "symmetry": "Ag", "relative_intensity": null, "raman_active": true, "kinetic_energy": "Cl 59%, N 17%"}, {"frequency_cm-1": 227, "symmetry": "Bg", "relative_intensity": null, "raman_active": true, "kinetic_energy": "Cl 38%, O 21%, N 18%"}, {"frequency_cm-1": 227, "symmetry": "Bu (⊥ b)", "relative_intensity": 9, "raman_active": false, "kinetic_energy": "O 38%, Fe 20%"}, {"frequency_cm-1": 228, "symmetry": "Au (∥ b)", "relative_intensity": 0, "raman_active": false, "kinetic_energy": "Cl 72%"}, {"frequency_cm-1": 235, "symmetry": "Bu (⊥ b)", "relative_intensity": 6, "raman_active": false, "kinetic_energy": "Cl 47%, Fe 36%"}, {"frequency_cm-1": 242, "symmetry": "Au (∥ b)", "relative_intensity": 2, "raman_active": false, "kinetic_energy": "Cl 50%, Fe 47%"}, {"frequency_cm-1": 272, "symmetry": "Bu (⊥ b)", "relative_intensity": 5, "raman_active": false, "kinetic_energy": "H 38%, O 22%, C 21%", "motion": "turns HCO₂ groups"}, {"frequency_cm-1": 276, "symmetry": "Bg", "relative_intensity": null, "raman_active": true, "kinetic_energy": "O 38%, H 32%, C 19%", "motion": "turns HCO₂ groups"}, {"frequency_cm-1": 297, "symmetry": "Bg", "relative_intensity": null, "raman_active": true, "kinetic_energy": "H 82%", "motion": "turns NH₄ groups"}, {"frequency_cm-1": 299, "symmetry": "Ag", "relative_intensity": null, "raman_active": true, "kinetic_energy": "H 41%, O 30%, Cl 17%"}, {"frequency_cm-1": 302, "symmetry": "Bu (⊥ b)", "relative_intensity": 2, "raman_active": false, "kinetic_energy": "H 72%, O 15%", "motion": "turns NH₄ groups"}, {"frequency_cm-1": 307, "symmetry": "Au (∥ b)", "relative_intensity": 1, "raman_active": false, "kinetic_energy": "H 79%", "motion": "turns NH₄ groups"}, {"frequency_cm-1": 311, "symmetry": "Ag", "relative_intensity": null, "raman_active": true, "kinetic_energy": "H 46%, O 31%"}, {"frequency_cm-1": 323, "symmetry": "Bg", "relative_intensity": null, "raman_active": true, "kinetic_energy": "O 68%, H 20%", "motion": "turns HCO₂ groups"}, {"frequency_cm-1": 346, "symmetry": "Bu (⊥ b)", "relative_intensity": 0, "raman_active": false, "kinetic_energy": "O 52%, H 21%, Fe 20%", "motion": "turns HCO₂ groups"}, {"frequency_cm-1": 351, "symmetry": "Au (∥ b)", "relative_intensity": 6, "raman_active": false, "kinetic_energy": "O 38%, Fe 37%, C 15%", "motion": "stretches Fe–O"}, {"frequency_cm-1": 463, "symmetry": "Bu (⊥ b)", "relative_intensity": 0, "raman_active": false, "kinetic_energy": "H 86%", "motion": "turns NH₄ groups"}, {"frequency_cm-1": 464, "symmetry": "Bg", "relative_intensity": null, "raman_active": true, "kinetic_energy": "H 88%", "motion": "turns NH₄ groups"}, {"frequency_cm-1": 765, "symmetry": "Ag", "relative_intensity": null, "raman_active": true, "kinetic_energy": "O 75%, C 23%", "motion": "bends HCO₂ groups"}, {"frequency_cm-1": 767, "symmetry": "Au (∥ b)", "relative_intensity": 5, "raman_active": false, "kinetic_energy": "O 75%, C 23%", "motion": "bends HCO₂ groups"}, {"frequency_cm-1": 1046, "symmetry": "Bu (⊥ b)", "relative_intensity": 0, "raman_active": false, "kinetic_energy": "H 56%, C 38%", "motion": "bends HCO₂ groups"}, {"frequency_cm-1": 1046, "symmetry": "Bg", "relative_intensity": null, "raman_active": true, "kinetic_energy": "H 56%, C 38%", "motion": "bends HCO₂ groups"}, {"frequency_cm-1": 1377, "symmetry": "Ag", "relative_intensity": null, "raman_active": true, "kinetic_energy": "O 55%, C 40%", "motion": "stretches C–O symmetrically"}, {"frequency_cm-1": 1379, "symmetry": "Au (∥ b)", "relative_intensity": 13, "raman_active": false, "kinetic_energy": "O 56%, C 40%", "motion": "stretches C–O symmetrically"}, {"frequency_cm-1": 1422, "symmetry": "Bu (⊥ b)", "relative_intensity": 4, "raman_active": false, "kinetic_energy": "H 83%", "motion": "bends NH₄ groups"}, {"frequency_cm-1": 1424, "symmetry": "Bg", "relative_intensity": null, "raman_active": true, "kinetic_energy": "H 86%", "motion": "bends HCO₂ groups"}, {"frequency_cm-1": 1426, "symmetry": "Bu (⊥ b)", "relative_intensity": 17, "raman_active": false, "kinetic_energy": "H 86%", "motion": "bends HCO₂ groups"}, {"frequency_cm-1": 1443, "symmetry": "Bg", "relative_intensity": null, "raman_active": true, "kinetic_energy": "H 87%", "motion": "bends NH₄ groups"}, {"frequency_cm-1": 1478, "symmetry": "Bu (⊥ b)", "relative_intensity": 19, "raman_active": false, "kinetic_energy": "H 86%", "motion": "bends NH₄ groups"}, {"frequency_cm-1": 1482, "symmetry": "Ag", "relative_intensity": null, "raman_active": true, "kinetic_energy": "H 86%", "motion": "bends NH₄ groups"}, {"frequency_cm-1": 1483, "symmetry": "Au (∥ b)", "relative_intensity": 14, "raman_active": false, "kinetic_energy": "H 87%", "motion": "bends NH₄ groups"}, {"frequency_cm-1": 1484, "symmetry": "Bg", "relative_intensity": null, "raman_active": true, "kinetic_energy": "H 87%", "motion": "bends NH₄ groups"}, {"frequency_cm-1": 1575, "symmetry": "Bu (⊥ b)", "relative_intensity": 90, "raman_active": false, "kinetic_energy": "C 66%, O 21%", "motion": "stretches C–O antisymmetrically"}, {"frequency_cm-1": 1585, "symmetry": "Bg", "relative_intensity": null, "raman_active": true, "kinetic_energy": "C 69%, O 23%", "motion": "stretches C–O antisymmetrically"}, {"frequency_cm-1": 1697, "symmetry": "Au (∥ b)", "relative_intensity": 0, "raman_active": false, "kinetic_energy": "H 100%", "motion": "bends NH₄ groups"}, {"frequency_cm-1": 1697, "symmetry": "Ag", "relative_intensity": null, "raman_active": true, "kinetic_energy": "H 100%", "motion": "bends NH₄ groups"}, {"frequency_cm-1": 1742, "symmetry": "Ag", "relative_intensity": null, "raman_active": true, "kinetic_energy": "H 100%", "motion": "bends NH₄ groups"}, {"frequency_cm-1": 1743, "symmetry": "Au (∥ b)", "relative_intensity": 0, "raman_active": false, "kinetic_energy": "H 100%", "motion": "bends NH₄ groups"}, {"frequency_cm-1": 3055, "symmetry": "Au (∥ b)", "relative_intensity": 1, "raman_active": false, "kinetic_energy": "H 92%", "motion": "stretches C–H"}, {"frequency_cm-1": 3055, "symmetry": "Ag", "relative_intensity": null, "raman_active": true, "kinetic_energy": "H 92%", "motion": "stretches C–H"}, {"frequency_cm-1": 3174, "symmetry": "Ag", "relative_intensity": null, "raman_active": true, "kinetic_energy": "H 97%", "motion": "stretches N–H"}, {"frequency_cm-1": 3180, "symmetry": "Au (∥ b)", "relative_intensity": 38, "raman_active": false, "kinetic_energy": "H 97%", "motion": "stretches N–H"}, {"frequency_cm-1": 3182, "symmetry": "Bu (⊥ b)", "relative_intensity": 100, "raman_active": false, "kinetic_energy": "H 91%", "motion": "stretches N–H antisymmetrically"}, {"frequency_cm-1": 3183, "symmetry": "Bg", "relative_intensity": null, "raman_active": true, "kinetic_energy": "H 91%", "motion": "stretches N–H antisymmetrically"}, {"frequency_cm-1": 3357, "symmetry": "Ag", "relative_intensity": null, "raman_active": true, "kinetic_energy": "H 94%", "motion": "stretches N–H"}, {"frequency_cm-1": 3358, "symmetry": "Au (∥ b)", "relative_intensity": 44, "raman_active": false, "kinetic_energy": "H 94%", "motion": "stretches N–H"}, {"frequency_cm-1": 3383, "symmetry": "Bg", "relative_intensity": null, "raman_active": true, "kinetic_energy": "H 92%", "motion": "stretches N–H antisymmetrically"}, {"frequency_cm-1": 3388, "symmetry": "Bu (⊥ b)", "relative_intensity": 48, "raman_active": false, "kinetic_energy": "H 92%", "motion": "stretches N–H antisymmetrically"}]}, "ground_state": {"method": "r²SCAN+U+rVV10", "program": "dft", "energy_above_hull_meV_per_atom": 47, "magnetic_order": "ferromagnetic", "kind_of_order_is_decided_in_this_method": false}, "notes_on_the_results": {"notes": ["The second strongest line, at 1575 cm⁻¹, is 90% as strong as the strongest, so a small error could make them change places.", "The Born charges, as means over directions and each element's atoms, are −0.77 for N, 0.43 for H, 2.13 for Fe, 1.61 for C, −1.50 for O and −1.07 for Cl. A line's dipole needn't follow from the mean Born charges, since their principal values run from −0.11 to 1.17 for H, from 1.82 to 2.65 for Fe, from 0.22 to 3.31 for C, from −2.69 to −0.53 for O and from −1.28 to −0.77 for Cl.", "The lowest vibration at Γ, at 16i cm⁻¹, is too near zero to tell whether the crystal would distort.", "The remaining notes are on the crystal's structure and ground state.", "The magnetic order is undecided, since the lowest states are too close to rank with confidence."]}, "run_times": {"this_property": ["r²SCAN+U+rVV10 finite-difference Γ-point phonons with their ground state (24 atoms, 36 k-points, spin-polarised): 34 min on 16 vCPUs (AMD EPYC).", "r²SCAN+U+rVV10 single point with Berry-phase polarisation, 40 runs (24 atoms, 4×4×4 k-mesh, spin-polarised): 14 to 38 s each on 16 vCPUs, summing to 17 min.", "HSE06 single point (24 atoms, 12 k-points, spin-polarised): 2.2 min on 16 vCPUs (AMD EPYC).", "HSE06 DFPT permittivity and Born charges with their ground state (24 atoms, 12 k-points, further k-points of its own for the field's response, spin-polarised): 3.6 min on 16 vCPUs (AMD EPYC).", "Together these used 15 vCPU-hours."]}}